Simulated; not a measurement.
{"material": "amorphous B₀.₈Dy₀.₂O₁.₅ on 4H-SiC", "family": "amorphous insulators on GaN and silicon carbide", "design": {"channel": "4H-SiC", "host": "B", "guest": "Dy", "share": 0.2, "nitrogen": 0}, "what": "one periodic stack of amorphous B₀.₈Dy₀.₂O₁.₅ and 4H-SiC(0001), with two interfaces", "formula": "Dy9B37C120H24O81Si120", "method": "Quenched from the melt with the learned potential PET-MAD, and partly relaxed in r²SCAN (our DFT code) with the channel's inner planes held. The barriers use this stack's line-up, HSE06 edges for the channel, and dielectric-dependent PBE0 edges for the vibrating glass. The channel is two mirrored halves, whose backs are capped with hydrogen and face each other across a gap.", "check_against_measurements": {"summary": "Barriers for holes were compared with 18 photoemission values from three groups, mostly of simple oxides on GaN. A change of insulator within one group's values was 0.63 eV off, against 1.03 eV for predicting no change, but among the metal oxides alone it was hardly better than predicting no change. Barriers for electrons failed the same check (1.6 eV off, no better than no change), and oxynitrides, the interface's own dipole and the other properties are unchecked.", "properties": {"barrier for holes": {"bar": "missed, with an error in a change of 0.63 eV, where 0.5 was allowed and predicting no change gives 1.03", "least_change_taken_as_resolved": "0.65 eV"}}, "failed": {"barrier for electrons": "an error in a change of 1.63 eV, against a bar of 0.50 and 1.60 for predicting no change"}}, "known_limit": "Against 12 measured cases on GaN and SiC, ten of this method's conduction edges were within about 0.8 eV, as often high as low. MgO's was about 3 eV too low, and that of an oxide of Al and Ti 1.5 eV too high. So a change in the barrier for electrons between insulators was no better than predicting none. Where our DFT code holds a lanthanide's 4f shell in the core, it uses pslibrary's PAW files with an added f projector. That projector was set by agreement with VASP, so a repeat in VASP isn't wholly independent.", "caveats": ["The learned potential treated Dy as Y. DFT has Dy with its 4f shell in the core, so the edges leave out any 4f levels.", "By our own rule, a cell is partly crystallised if its cations' strongest Bragg peak is over half a perfect crystal's. Glassy ones have 0.15 to 0.4 of it, and some lie between.", "The hybrid's gaps of these glasses can miss those of real films by about 2 eV either way. Silica's is 9.9 eV against a measured 8.9 (Afanas'ev and Stesmans, 2000), and MgO's barriers on GaN are 2.3 eV for holes and 0.1 for electrons, against a measured 1.2 and 2.8 (Supardan and colleagues, 2019)."], "quench_ps": 13.8, "partly_crystallised": false, "strongest_bragg_peak_of_the_cations": 0.133, "barriers_ev": {"electrons": 2.895, "holes": 2.485}, "r2scan_gap_at_one_k_point_ev": 1.913, "largest_force_left_ev_angstrom": 0.106, "structure_from_learned_potential": {"lattice_angstrom": [[9.228, 5.328, 0.0], [-9.228, 5.328, 0.0], [0.0, 0.0, 45.774]], "sites_fractional": [["Si", 0.0021, 0.502, 0.601], ["Si", 0.1622, 0.8323, 0.5984], ["Si", 0.9999, 0.0043, 0.5971], ["Si", 0.1582, 0.3255, 0.5993], ["Si", 0.3315, 0.667, 0.6012], ["Si", 0.3369, 0.172, 0.5977], ["Si", 0.4991, 0.4958, 0.5976], ["Si", 0.6651, 0.8324, 0.5995], ["Si", 0.4986, 0.9992, 0.5984], ["Si", 0.6669, 0.3319, 0.597], ["Si", 0.8367, 0.6696, 0.5974], ["Si", 0.8243, 0.1709, 0.5997], ["C", 0.1666, 0.6676, 0.5857], ["C", 0.33, 0.0001, 0.5859], ["C", 0.1674, 0.1676, 0.5842], ["C", 0.3286, 0.4966, 0.587], ["C", 0.498, 0.8303, 0.5853], ["C", 0.5022, 0.3338, 0.5833], ["C", 0.6665, 0.6656, 0.5856], ["C", 0.8308, 0.0036, 0.5861], ["C", 0.6628, 0.1656, 0.5833], ["C", 0.8356, 0.5017, 0.5855], ["C", 0.9992, 0.837, 0.5841], ["C", 0.9966, 0.3331, 0.586], ["Si", 0.1669, 0.6667, 0.5443], ["Si", 0.3327, 0.9998, 0.544], ["Si", 0.1669, 0.1671, 0.5433], ["Si", 0.3318, 0.4994, 0.5445], ["Si", 0.4993, 0.8324, 0.5442], ["Si", 0.5005, 0.3332, 0.5429], ["Si", 0.6665, 0.6664, 0.5438], ["Si", 0.8323, 0.0011, 0.5441], ["Si", 0.6662, 0.1662, 0.5431], ["Si", 0.8342, 0.5003, 0.5439], ["Si", 0.0001, 0.8341, 0.5431], ["Si", 0.9992, 0.3334, 0.5443], ["C", 0.1667, 0.5, 0.53], ["C", 0.3333, 0.8333, 0.53], ["C", 0.1667, 1.0, 0.53], ["C", 0.3333, 0.3333, 0.53], ["C", 0.5, 0.6667, 0.53], ["C", 0.5, 0.1667, 0.53], ["C", 0.6667, 0.5, 0.53], ["C", 0.8333, 0.8333, 0.53], ["C", 0.6667, 1.0, 0.53], ["C", 0.8333, 0.3333, 0.53], ["C", 0.0, 0.6667, 0.53], ["C", 0.0, 0.1667, 0.53], ["Si", 0.1667, 0.5, 0.4887], ["Si", 0.3333, 0.8333, 0.4887], ["Si", 0.1667, 1.0, 0.4887], ["Si", 0.3333, 0.3333, 0.4887], ["Si", 0.5, 0.6667, 0.4887], ["Si", 0.5, 0.1667, 0.4887], ["Si", 0.6667, 0.5, 0.4887], ["Si", 0.8333, 0.8333, 0.4887], ["Si", 0.6667, 1.0, 0.4887], ["Si", 0.8333, 0.3333, 0.4887], ["Si", 0.0, 0.6667, 0.4887], ["Si", 0.0, 0.1667, 0.4887], ["C", 0.1667, 0.6667, 0.4749], ["C", 0.3333, 0.0, 0.4749], ["C", 0.1667, 0.1667, 0.4749], ["C", 0.3333, 0.5, 0.4749], ["C", 0.5, 0.8333, 0.4749], ["C", 0.5, 0.3333, 0.4749], ["C", 0.6667, 0.6667, 0.4749], ["C", 0.8333, 0.0, 0.4749], ["C", 0.6667, 0.1667, 0.4749], ["C", 0.8333, 0.5, 0.4749], ["C", 0.0, 0.8333, 0.4749], ["C", 0.0, 0.3333, 0.4749], ["Si", 0.1667, 0.6667, 0.4337], ["Si", 0.3333, 0.0, 0.4337], ["Si", 0.1667, 0.1667, 0.4337], ["Si", 0.3333, 0.5, 0.4337], ["Si", 0.5, 0.8333, 0.4337], ["Si", 0.5, 0.3333, 0.4337], ["Si", 0.6667, 0.6667, 0.4337], ["Si", 0.8333, 0.0, 0.4337], ["Si", 0.6667, 0.1667, 0.4337], ["Si", 0.8333, 0.5, 0.4337], ["Si", 0.0, 0.8333, 0.4337], ["Si", 0.0, 0.3333, 0.4337], ["C", 1.0, 0.5, 0.42], ["C", 0.1667, 0.8333, 0.42], ["C", 0.0, 0.0, 0.42], ["C", 0.1667, 0.3333, 0.42], ["C", 0.3333, 0.6667, 0.42], ["C", 0.3333, 0.1667, 0.42], ["C", 0.5, 0.5, 0.42], ["C", 0.6667, 0.8333, 0.42], ["C", 0.5, 1.0, 0.42], ["C", 0.6667, 0.3333, 0.42], ["C", 0.8333, 0.6667, 0.42], ["C", 0.8333, 0.1667, 0.42], ["Si", 1.0, 0.5, 0.3787], ["Si", 0.1667, 0.8333, 0.3787], ["Si", 0.0, 0.0, 0.3787], ["Si", 0.1667, 0.3333, 0.3787], ["Si", 0.3333, 0.6667, 0.3787], ["Si", 0.3333, 0.1667, 0.3787], ["Si", 0.5, 0.5, 0.3787], ["Si", 0.6667, 0.8333, 0.3787], ["Si", 0.5, 1.0, 0.3787], ["Si", 0.6667, 0.3333, 0.3787], ["Si", 0.8333, 0.6667, 0.3787], ["Si", 0.8333, 0.1667, 0.3787], ["C", 0.1667, 0.6667, 0.3649], ["C", 0.3333, 0.0, 0.3649], ["C", 0.1667, 0.1667, 0.3649], ["C", 0.3333, 0.5, 0.3649], ["C", 0.5, 0.8333, 0.3649], ["C", 0.5, 0.3333, 0.3649], ["C", 0.6667, 0.6667, 0.3649], ["C", 0.8333, 0.0, 0.3649], ["C", 0.6667, 0.1667, 0.3649], ["C", 0.8333, 0.5, 0.3649], ["C", 0.0, 0.8333, 0.3649], ["C", 0.0, 0.3333, 0.3649], ["H", 0.1667, 0.6667, 0.3415], ["H", 0.3333, 0.0, 0.3415], ["H", 0.1667, 0.1667, 0.3415], ["H", 0.3333, 0.5, 0.3415], ["H", 0.5, 0.8333, 0.3415], ["H", 0.5, 0.3333, 0.3415], ["H", 0.6667, 0.6667, 0.3415], ["H", 0.8333, 0.0, 0.3415], ["H", 0.6667, 0.1667, 0.3415], ["H", 0.8333, 0.5, 0.3415], ["H", 0.0, 0.8333, 0.3415], ["H", 0.0, 0.3333, 0.3415], ["Si", 0.0023, 0.4958, 0.9994], ["Si", 0.1717, 0.8383, 0.9998], ["Si", 0.9968, 1.0, 0.0017], ["Si", 0.1664, 0.3267, 0.9981], ["Si", 0.3358, 0.6698, 0.999], ["Si", 0.3266, 0.1596, 0.0009], ["Si", 0.4989, 0.501, 0.007], ["Si", 0.6749, 0.8444, 0.9981], ["Si", 0.4943, 0.0045, 0.9986], ["Si", 0.6725, 0.3407, 0.9989], ["Si", 0.8355, 0.663, 0.9997], ["Si", 0.8345, 0.1646, 0.0017], ["C", 0.1676, 0.6671, 0.0126], ["C", 0.3331, 0.0009, 0.016], ["C", 0.1656, 0.1649, 0.0147], ["C", 0.3316, 0.4998, 0.0132], ["C", 0.5033, 0.8381, 0.0118], ["C", 0.4993, 0.3324, 0.0125], ["C", 0.6681, 0.6694, 0.012], ["C", 0.8333, 0.9998, 0.0163], ["C", 0.6663, 0.1703, 0.0122], ["C", 0.8373, 0.5002, 0.0142], ["C", 0.9994, 0.8317, 0.0129], ["C", 0.0033, 0.3324, 0.0138], ["Si", 0.1668, 0.667, 0.0543], ["Si", 0.333, 0.9997, 0.0557], ["Si", 0.1658, 0.166, 0.0553], ["Si", 0.3321, 0.4999, 0.0554], ["Si", 0.5009, 0.8351, 0.054], ["Si", 0.4998, 0.3323, 0.0553], ["Si", 0.6676, 0.6683, 0.0551], ["Si", 0.833, 0.0, 0.056], ["Si", 0.6664, 0.1674, 0.0543], ["Si", 0.8348, 0.4998, 0.055], ["Si", 0.0003, 0.8329, 0.0546], ["Si", 0.0008, 0.333, 0.0548], ["C", 0.1667, 0.5, 0.0686], ["C", 0.3333, 0.8333, 0.0686], ["C", 0.1667, 1.0, 0.0686], ["C", 0.3333, 0.3333, 0.0686], ["C", 0.5, 0.6667, 0.0686], ["C", 0.5, 0.1667, 0.0686], ["C", 0.6667, 0.5, 0.0686], ["C", 0.8333, 0.8333, 0.0686], ["C", 0.6667, 1.0, 0.0686], ["C", 0.8333, 0.3333, 0.0686], ["C", 0.0, 0.6667, 0.0686], ["C", 0.0, 0.1667, 0.0686], ["Si", 0.1667, 0.5, 0.11], ["Si", 0.3333, 0.8333, 0.11], ["Si", 0.1667, 1.0, 0.11], ["Si", 0.3333, 0.3333, 0.11], ["Si", 0.5, 0.6667, 0.11], ["Si", 0.5, 0.1667, 0.11], ["Si", 0.6667, 0.5, 0.11], ["Si", 0.8333, 0.8333, 0.11], ["Si", 0.6667, 1.0, 0.11], ["Si", 0.8333, 0.3333, 0.11], ["Si", 0.0, 0.6667, 0.11], ["Si", 0.0, 0.1667, 0.11], ["C", 0.1667, 0.6667, 0.1238], ["C", 0.3333, 0.0, 0.1238], ["C", 0.1667, 0.1667, 0.1238], ["C", 0.3333, 0.5, 0.1238], ["C", 0.5, 0.8333, 0.1238], ["C", 0.5, 0.3333, 0.1238], ["C", 0.6667, 0.6667, 0.1238], ["C", 0.8333, 0.0, 0.1238], ["C", 0.6667, 0.1667, 0.1238], ["C", 0.8333, 0.5, 0.1238], ["C", 0.0, 0.8333, 0.1238], ["C", 0.0, 0.3333, 0.1238], ["Si", 0.1667, 0.6667, 0.165], ["Si", 0.3333, 0.0, 0.165], ["Si", 0.1667, 0.1667, 0.165], ["Si", 0.3333, 0.5, 0.165], ["Si", 0.5, 0.8333, 0.165], ["Si", 0.5, 0.3333, 0.165], ["Si", 0.6667, 0.6667, 0.165], ["Si", 0.8333, 0.0, 0.165], ["Si", 0.6667, 0.1667, 0.165], ["Si", 0.8333, 0.5, 0.165], ["Si", 0.0, 0.8333, 0.165], ["Si", 0.0, 0.3333, 0.165], ["C", 1.0, 0.5, 0.1787], ["C", 0.1667, 0.8333, 0.1787], ["C", 0.0, 0.0, 0.1787], ["C", 0.1667, 0.3333, 0.1787], ["C", 0.3333, 0.6667, 0.1787], ["C", 0.3333, 0.1667, 0.1787], ["C", 0.5, 0.5, 0.1787], ["C", 0.6667, 0.8333, 0.1787], ["C", 0.5, 1.0, 0.1787], ["C", 0.6667, 0.3333, 0.1787], ["C", 0.8333, 0.6667, 0.1787], ["C", 0.8333, 0.1667, 0.1787], ["Si", 1.0, 0.5, 0.22], ["Si", 0.1667, 0.8333, 0.22], ["Si", 0.0, 0.0, 0.22], ["Si", 0.1667, 0.3333, 0.22], ["Si", 0.3333, 0.6667, 0.22], ["Si", 0.3333, 0.1667, 0.22], ["Si", 0.5, 0.5, 0.22], ["Si", 0.6667, 0.8333, 0.22], ["Si", 0.5, 1.0, 0.22], ["Si", 0.6667, 0.3333, 0.22], ["Si", 0.8333, 0.6667, 0.22], ["Si", 0.8333, 0.1667, 0.22], ["C", 0.1667, 0.6667, 0.2338], ["C", 0.3333, 0.0, 0.2338], ["C", 0.1667, 0.1667, 0.2338], ["C", 0.3333, 0.5, 0.2338], ["C", 0.5, 0.8333, 0.2338], ["C", 0.5, 0.3333, 0.2338], ["C", 0.6667, 0.6667, 0.2338], ["C", 0.8333, 0.0, 0.2338], ["C", 0.6667, 0.1667, 0.2338], ["C", 0.8333, 0.5, 0.2338], ["C", 0.0, 0.8333, 0.2338], ["C", 0.0, 0.3333, 0.2338], ["H", 0.1667, 0.6667, 0.2572], ["H", 0.3333, 0.0, 0.2572], ["H", 0.1667, 0.1667, 0.2572], ["H", 0.3333, 0.5, 0.2572], ["H", 0.5, 0.8333, 0.2572], ["H", 0.5, 0.3333, 0.2572], ["H", 0.6667, 0.6667, 0.2572], ["H", 0.8333, 0.0, 0.2572], ["H", 0.6667, 0.1667, 0.2572], ["H", 0.8333, 0.5, 0.2572], ["H", 0.0, 0.8333, 0.2572], ["H", 0.0, 0.3333, 0.2572], ["O", 0.9568, 0.7316, 0.9018], ["O", 0.1324, 0.8184, 0.6344], ["O", 0.3083, 0.7712, 0.6951], ["O", 0.6678, 0.8248, 0.6348], ["B", 0.0543, 0.15, 0.6485], ["O", 0.7525, 0.2831, 0.8724], ["O", 0.4915, 0.6002, 0.8684], ["O", 0.022, 0.5374, 0.7786], ["B", 0.758, 0.9904, 0.8425], ["O", 0.5044, 0.0025, 0.633], ["O", 0.7251, 0.1477, 0.9151], ["O", 0.372, 0.949, 0.8782], ["O", 0.7173, 0.8762, 0.9635], ["O", 0.3293, 0.6686, 0.637], ["B", 0.2214, 0.3769, 0.874], ["B", 0.5567, 0.1741, 0.802], ["Dy", 0.9326, 0.1138, 0.7782], ["B", 0.4691, 0.5654, 0.7026], ["B", 0.0023, 0.7579, 0.6484], ["B", 0.7576, 0.5075, 0.9492], ["B", 0.3381, 0.9089, 0.705], ["O", 0.7212, 0.6953, 0.7357], ["B", 0.7125, 0.2358, 0.6483], ["O", 0.9899, 0.7717, 0.6776], ["B", 0.9292, 0.6525, 0.7027], ["O", 0.2846, 0.2798, 0.721], ["O", 0.3429, 0.6619, 0.9643], ["O", 0.0445, 0.8287, 0.8537], ["Dy", 0.4215, 0.7532, 0.8717], ["O", 0.3207, 0.7877, 0.7819], ["Dy", 0.1206, 0.0752, 0.8452], ["O", 0.61, 0.1846, 0.8302], ["O", 0.7245, 0.6453, 0.8824], ["B", 0.0032, 0.1866, 0.702], ["O", 0.0643, 0.9868, 0.8909], ["B", 0.4155, 0.3182, 0.7032], ["O", 0.168, 0.5558, 0.9266], ["O", 0.9732, 0.3236, 0.9227], ["O", 0.3409, 0.8726, 0.8306], ["B", 0.5431, 0.1657, 0.6913], ["O", 0.6659, 0.2247, 0.7424], ["O", 0.9019, 0.1102, 0.7233], ["B", 0.6802, 0.1133, 0.7534], ["O", 0.6519, 0.0021, 0.7332], ["O", 0.9782, 0.0062, 0.9663], ["B", 0.8135, 0.6298, 0.9012], ["O", 0.4619, 0.016, 0.9642], ["O", 0.5244, 0.482, 0.7148], ["O", 0.4538, 0.0434, 0.7911], ["O", 0.4647, 0.0163, 0.6911], ["O", 0.0112, 0.5067, 0.6362], ["O", 0.7723, 0.576, 0.6977], ["B", 0.3473, 0.9804, 0.8497], ["B", 0.7136, 0.3008, 0.8451], ["O", 0.8911, 0.0672, 0.9254], ["B", 0.0466, 0.4481, 0.9386], ["O", 0.0143, 0.1248, 0.6773], ["O", 0.3968, 0.755, 0.9164], ["O", 0.1775, 0.3148, 0.9636], ["B", 0.0623, 0.4494, 0.791], ["B", 0.3727, 0.8998, 0.7996], ["O", 0.5315, 0.1746, 0.9], ["O", 0.759, 0.5101, 0.9198], ["O", 0.099, 0.4912, 0.8221], ["O", 0.6826, 0.3753, 0.9636], ["B", 0.2372, 0.3716, 0.714], ["Dy", 0.1478, 0.1425, 0.9305], ["O", 0.8221, 0.6377, 0.9644], ["O", 0.7926, 0.4386, 0.833], ["B", 0.6516, 0.329, 0.7577], ["O", 0.095, 0.3321, 0.7074], ["B", 0.3032, 0.662, 0.9354], ["O", 0.8349, 0.1368, 0.9671], ["B", 0.4063, 0.0464, 0.9015], ["B", 0.1535, 0.4399, 0.8419], ["O", 0.0829, 0.8242, 0.784], ["B", 0.7229, 0.5233, 0.8287], ["B", 0.0209, 0.8476, 0.8825], ["O", 0.2687, 0.9321, 0.7258], ["O", 0.8024, 0.1885, 0.6355], ["Dy", 0.1541, 0.7254, 0.7471], ["O", 0.0728, 0.3386, 0.781], ["O", 0.199, 0.8681, 0.9651], ["O", 0.2354, 0.3031, 0.8947], ["O", 0.7292, 0.9438, 0.6891], ["O", 0.6028, 0.2991, 0.7862], ["O", 0.5409, 0.674, 0.6848], ["O", 0.8016, 0.6448, 0.814], ["B", 0.6813, 0.5462, 0.724], ["O", 0.5977, 0.4803, 0.8441], ["O", 0.8663, 0.6945, 0.6337], ["B", 0.3254, 0.0017, 0.9542], ["O", 0.3221, 0.0862, 0.8433], ["O", 0.9166, 0.8891, 0.7624], ["O", 0.495, 0.4703, 0.6331], ["O", 0.3238, 0.5186, 0.7088], ["O", 0.6388, 0.925, 0.8552], ["O", 0.2106, 0.5058, 0.8688], ["B", 0.7538, 0.0129, 0.7143], ["B", 0.8469, 0.0127, 0.9552], ["O", 0.1274, 0.2863, 0.6358], ["O", 0.311, 0.1323, 0.9656], ["Dy", 0.1524, 0.5577, 0.6738], ["O", 0.3498, 0.205, 0.6331], ["O", 0.6765, 0.2162, 0.6773], ["O", 0.8813, 0.0561, 0.8302], ["O", 0.6694, 0.3189, 0.6327], ["O", 0.9907, 0.4732, 0.9642], ["O", 0.69, 0.4591, 0.7461], ["Dy", 0.0091, 0.6638, 0.819], ["B", 0.862, 0.7718, 0.7431], ["O", 0.0793, 0.0392, 0.7975], ["B", 0.034, 0.9173, 0.7816], ["B", 0.6707, 0.2029, 0.8957], ["B", 0.8614, 0.183, 0.9237], ["O", 0.007, 0.0221, 0.6334], ["O", 0.7336, 0.1117, 0.7797], ["Dy", 0.7678, 0.7698, 0.6721], ["Dy", 0.5087, 0.858, 0.6649], ["B", 0.5993, 0.5737, 0.8654], ["O", 0.3776, 0.3429, 0.6747], ["B", 0.4118, 0.3385, 0.6468], ["O", 0.3083, 0.011, 0.9232], ["O", 0.9597, 0.7424, 0.73], ["O", 0.0117, 0.5837, 0.7041], ["O", 0.1677, 0.3172, 0.8443], ["O", 0.4871, 0.2407, 0.704]]}, "structure_after_r2scan": {"lattice_angstrom": [[9.228, 5.328, 0.0], [-9.228, 5.328, 0.0], [0.0, 0.0, 45.774]], "sites_fractional": [["Si", 0.0036, 0.5018, 0.6009], ["Si", 0.1633, 0.8319, 0.5982], ["Si", 0.0007, 0.0035, 0.597], ["Si", 0.159, 0.3249, 0.5992], ["Si", 0.3329, 0.6672, 0.6011], ["Si", 0.3374, 0.1716, 0.5976], ["Si", 0.4999, 0.4955, 0.5977], ["Si", 0.6662, 0.832, 0.5994], ["Si", 0.4998, 0.9992, 0.5986], ["Si", 0.6675, 0.3315, 0.5971], ["Si", 0.8374, 0.669, 0.5972], ["Si", 0.8257, 0.1706, 0.5994], ["C", 0.1679, 0.6675, 0.5856], ["C", 0.3312, 0.0, 0.586], ["C", 0.168, 0.1669, 0.5841], ["C", 0.3296, 0.4966, 0.5871], ["C", 0.4993, 0.8306, 0.5854], ["C", 0.5029, 0.3336, 0.5833], ["C", 0.6672, 0.6652, 0.5856], ["C", 0.8317, 0.003, 0.5861], ["C", 0.6636, 0.1653, 0.5833], ["C", 0.8361, 0.5012, 0.5856], ["C", 0.0001, 0.8366, 0.584], ["C", 0.9977, 0.3328, 0.5859], ["Si", 0.1672, 0.6667, 0.5443], ["Si", 0.3328, 0.9998, 0.5441], ["Si", 0.167, 0.167, 0.5433], ["Si", 0.3319, 0.4993, 0.5446], ["Si", 0.4996, 0.8325, 0.5442], ["Si", 0.5007, 0.3331, 0.543], ["Si", 0.6666, 0.6661, 0.5439], ["Si", 0.8324, 0.001, 0.5442], ["Si", 0.6662, 0.166, 0.5432], ["Si", 0.8342, 0.5001, 0.544], ["Si", 0.0002, 0.8341, 0.5432], ["Si", 0.9995, 0.3333, 0.5442], ["C", 0.1667, 0.5, 0.53], ["C", 0.3333, 0.8333, 0.53], ["C", 0.1667, 1.0, 0.53], ["C", 0.3333, 0.3333, 0.53], ["C", 0.5, 0.6667, 0.53], ["C", 0.5, 0.1667, 0.53], ["C", 0.6667, 0.5, 0.53], ["C", 0.8333, 0.8333, 0.53], ["C", 0.6667, 1.0, 0.53], ["C", 0.8333, 0.3333, 0.53], ["C", 0.0, 0.6667, 0.53], ["C", 0.0, 0.1667, 0.53], ["Si", 0.1667, 0.5, 0.4887], ["Si", 0.3333, 0.8333, 0.4887], ["Si", 0.1667, 1.0, 0.4887], ["Si", 0.3333, 0.3333, 0.4887], ["Si", 0.5, 0.6667, 0.4887], ["Si", 0.5, 0.1667, 0.4887], ["Si", 0.6667, 0.5, 0.4887], ["Si", 0.8333, 0.8333, 0.4887], ["Si", 0.6667, 1.0, 0.4887], ["Si", 0.8333, 0.3333, 0.4887], ["Si", 0.0, 0.6667, 0.4887], ["Si", 0.0, 0.1667, 0.4887], ["C", 0.1667, 0.6667, 0.4749], ["C", 0.3333, 0.0, 0.4749], ["C", 0.1667, 0.1667, 0.4749], ["C", 0.3333, 0.5, 0.4749], ["C", 0.5, 0.8333, 0.4749], ["C", 0.5, 0.3333, 0.4749], ["C", 0.6667, 0.6667, 0.4749], ["C", 0.8333, 0.0, 0.4749], ["C", 0.6667, 0.1667, 0.4749], ["C", 0.8333, 0.5, 0.4749], ["C", 0.0, 0.8333, 0.4749], ["C", 0.0, 0.3333, 0.4749], ["Si", 0.1667, 0.6667, 0.4337], ["Si", 0.3333, 0.0, 0.4337], ["Si", 0.1667, 0.1667, 0.4337], ["Si", 0.3333, 0.5, 0.4337], ["Si", 0.5, 0.8333, 0.4337], ["Si", 0.5, 0.3333, 0.4337], ["Si", 0.6667, 0.6667, 0.4337], ["Si", 0.8333, 0.0, 0.4337], ["Si", 0.6667, 0.1667, 0.4337], ["Si", 0.8333, 0.5, 0.4337], ["Si", 0.0, 0.8333, 0.4337], ["Si", 0.0, 0.3333, 0.4337], ["C", 1.0, 0.5, 0.42], ["C", 0.1667, 0.8333, 0.42], ["C", 0.0, 0.0, 0.42], ["C", 0.1667, 0.3333, 0.42], ["C", 0.3333, 0.6667, 0.42], ["C", 0.3333, 0.1667, 0.42], ["C", 0.5, 0.5, 0.42], ["C", 0.6667, 0.8333, 0.42], ["C", 0.5, 1.0, 0.42], ["C", 0.6667, 0.3333, 0.42], ["C", 0.8333, 0.6667, 0.42], ["C", 0.8333, 0.1667, 0.42], ["Si", 1.0, 0.5, 0.3787], ["Si", 0.1667, 0.8333, 0.3787], ["Si", 0.0, 0.0, 0.3787], ["Si", 0.1667, 0.3333, 0.3787], ["Si", 0.3333, 0.6667, 0.3787], ["Si", 0.3333, 0.1667, 0.3787], ["Si", 0.5, 0.5, 0.3787], ["Si", 0.6667, 0.8333, 0.3787], ["Si", 0.5, 1.0, 0.3787], ["Si", 0.6667, 0.3333, 0.3787], ["Si", 0.8333, 0.6667, 0.3787], ["Si", 0.8333, 0.1667, 0.3787], ["C", 0.1667, 0.6667, 0.3649], ["C", 0.3333, 0.0, 0.3649], ["C", 0.1667, 0.1667, 0.3649], ["C", 0.3333, 0.5, 0.3649], ["C", 0.5, 0.8333, 0.3649], ["C", 0.5, 0.3333, 0.3649], ["C", 0.6667, 0.6667, 0.3649], ["C", 0.8333, 0.0, 0.3649], ["C", 0.6667, 0.1667, 0.3649], ["C", 0.8333, 0.5, 0.3649], ["C", 0.0, 0.8333, 0.3649], ["C", 0.0, 0.3333, 0.3649], ["H", 0.1667, 0.6667, 0.3415], ["H", 0.3333, 0.0, 0.3415], ["H", 0.1667, 0.1667, 0.3415], ["H", 0.3333, 0.5, 0.3415], ["H", 0.5, 0.8333, 0.3415], ["H", 0.5, 0.3333, 0.3415], ["H", 0.6667, 0.6667, 0.3415], ["H", 0.8333, 0.0, 0.3415], ["H", 0.6667, 0.1667, 0.3415], ["H", 0.8333, 0.5, 0.3415], ["H", 0.0, 0.8333, 0.3415], ["H", 0.0, 0.3333, 0.3415], ["Si", 0.0012, 0.4952, 0.9993], ["Si", 0.1709, 0.837, 0.9997], ["Si", 0.9964, 0.9993, 0.0017], ["Si", 0.1663, 0.3265, 0.998], ["Si", 0.3352, 0.6684, 0.999], ["Si", 0.3262, 0.159, 0.0008], ["Si", 0.4982, 0.5003, 0.0067], ["Si", 0.6737, 0.8431, 0.9981], ["Si", 0.4943, 0.0035, 0.9986], ["Si", 0.6712, 0.34, 0.9988], ["Si", 0.8343, 0.6622, 0.9995], ["Si", 0.8339, 0.1645, 0.0014], ["C", 0.167, 0.6661, 0.0124], ["C", 0.3328, 0.0001, 0.0158], ["C", 0.1653, 0.1642, 0.0145], ["C", 0.3312, 0.4991, 0.0133], ["C", 0.5023, 0.837, 0.0117], ["C", 0.4983, 0.3316, 0.0125], ["C", 0.6676, 0.669, 0.0121], ["C", 0.8328, 0.9995, 0.0161], ["C", 0.6659, 0.1697, 0.012], ["C", 0.8367, 0.4998, 0.014], ["C", 0.9989, 0.8311, 0.0126], ["C", 0.0025, 0.3319, 0.0136], ["Si", 0.1667, 0.6669, 0.0542], ["Si", 0.3328, 0.9995, 0.0556], ["Si", 0.1657, 0.1658, 0.0551], ["Si", 0.332, 0.4995, 0.0553], ["Si", 0.5008, 0.8349, 0.0539], ["Si", 0.4994, 0.3321, 0.0553], ["Si", 0.6672, 0.6681, 0.0551], ["Si", 0.833, 1.0, 0.0558], ["Si", 0.6665, 0.1674, 0.0542], ["Si", 0.8347, 0.4997, 0.0549], ["Si", 0.0001, 0.8326, 0.0545], ["Si", 0.0007, 0.3327, 0.0546], ["C", 0.1667, 0.5, 0.0686], ["C", 0.3333, 0.8333, 0.0686], ["C", 0.1667, 1.0, 0.0686], ["C", 0.3333, 0.3333, 0.0686], ["C", 0.5, 0.6667, 0.0686], ["C", 0.5, 0.1667, 0.0686], ["C", 0.6667, 0.5, 0.0686], ["C", 0.8333, 0.8333, 0.0686], ["C", 0.6667, 1.0, 0.0686], ["C", 0.8333, 0.3333, 0.0686], ["C", 0.0, 0.6667, 0.0686], ["C", 0.0, 0.1667, 0.0686], ["Si", 0.1667, 0.5, 0.11], ["Si", 0.3333, 0.8333, 0.11], ["Si", 0.1667, 1.0, 0.11], ["Si", 0.3333, 0.3333, 0.11], ["Si", 0.5, 0.6667, 0.11], ["Si", 0.5, 0.1667, 0.11], ["Si", 0.6667, 0.5, 0.11], ["Si", 0.8333, 0.8333, 0.11], ["Si", 0.6667, 1.0, 0.11], ["Si", 0.8333, 0.3333, 0.11], ["Si", 0.0, 0.6667, 0.11], ["Si", 0.0, 0.1667, 0.11], ["C", 0.1667, 0.6667, 0.1238], ["C", 0.3333, 0.0, 0.1238], ["C", 0.1667, 0.1667, 0.1238], ["C", 0.3333, 0.5, 0.1238], ["C", 0.5, 0.8333, 0.1238], ["C", 0.5, 0.3333, 0.1238], ["C", 0.6667, 0.6667, 0.1238], ["C", 0.8333, 0.0, 0.1238], ["C", 0.6667, 0.1667, 0.1238], ["C", 0.8333, 0.5, 0.1238], ["C", 0.0, 0.8333, 0.1238], ["C", 0.0, 0.3333, 0.1238], ["Si", 0.1667, 0.6667, 0.165], ["Si", 0.3333, 0.0, 0.165], ["Si", 0.1667, 0.1667, 0.165], ["Si", 0.3333, 0.5, 0.165], ["Si", 0.5, 0.8333, 0.165], ["Si", 0.5, 0.3333, 0.165], ["Si", 0.6667, 0.6667, 0.165], ["Si", 0.8333, 0.0, 0.165], ["Si", 0.6667, 0.1667, 0.165], ["Si", 0.8333, 0.5, 0.165], ["Si", 0.0, 0.8333, 0.165], ["Si", 0.0, 0.3333, 0.165], ["C", 1.0, 0.5, 0.1787], ["C", 0.1667, 0.8333, 0.1787], ["C", 0.0, 0.0, 0.1787], ["C", 0.1667, 0.3333, 0.1787], ["C", 0.3333, 0.6667, 0.1787], ["C", 0.3333, 0.1667, 0.1787], ["C", 0.5, 0.5, 0.1787], ["C", 0.6667, 0.8333, 0.1787], ["C", 0.5, 1.0, 0.1787], ["C", 0.6667, 0.3333, 0.1787], ["C", 0.8333, 0.6667, 0.1787], ["C", 0.8333, 0.1667, 0.1787], ["Si", 1.0, 0.5, 0.22], ["Si", 0.1667, 0.8333, 0.22], ["Si", 0.0, 0.0, 0.22], ["Si", 0.1667, 0.3333, 0.22], ["Si", 0.3333, 0.6667, 0.22], ["Si", 0.3333, 0.1667, 0.22], ["Si", 0.5, 0.5, 0.22], ["Si", 0.6667, 0.8333, 0.22], ["Si", 0.5, 1.0, 0.22], ["Si", 0.6667, 0.3333, 0.22], ["Si", 0.8333, 0.6667, 0.22], ["Si", 0.8333, 0.1667, 0.22], ["C", 0.1667, 0.6667, 0.2338], ["C", 0.3333, 0.0, 0.2338], ["C", 0.1667, 0.1667, 0.2338], ["C", 0.3333, 0.5, 0.2338], ["C", 0.5, 0.8333, 0.2338], ["C", 0.5, 0.3333, 0.2338], ["C", 0.6667, 0.6667, 0.2338], ["C", 0.8333, 0.0, 0.2338], ["C", 0.6667, 0.1667, 0.2338], ["C", 0.8333, 0.5, 0.2338], ["C", 0.0, 0.8333, 0.2338], ["C", 0.0, 0.3333, 0.2338], ["H", 0.1667, 0.6667, 0.2572], ["H", 0.3333, 0.0, 0.2572], ["H", 0.1667, 0.1667, 0.2572], ["H", 0.3333, 0.5, 0.2572], ["H", 0.5, 0.8333, 0.2572], ["H", 0.5, 0.3333, 0.2572], ["H", 0.6667, 0.6667, 0.2572], ["H", 0.8333, 0.0, 0.2572], ["H", 0.6667, 0.1667, 0.2572], ["H", 0.8333, 0.5, 0.2572], ["H", 0.0, 0.8333, 0.2572], ["H", 0.0, 0.3333, 0.2572], ["O", 0.9413, 0.7263, 0.9013], ["O", 0.1343, 0.8175, 0.6342], ["O", 0.3129, 0.7713, 0.6954], ["O", 0.6691, 0.823, 0.6348], ["B", 0.0579, 0.1484, 0.6484], ["O", 0.7553, 0.295, 0.8729], ["O", 0.4858, 0.584, 0.8635], ["O", 0.0309, 0.5345, 0.7775], ["B", 0.7629, 0.9845, 0.8423], ["O", 0.5073, 0.0018, 0.6333], ["O", 0.7264, 0.1473, 0.9139], ["O", 0.3764, 0.9397, 0.8785], ["O", 0.7159, 0.8754, 0.9634], ["O", 0.3331, 0.6708, 0.637], ["B", 0.2202, 0.3722, 0.8737], ["B", 0.5644, 0.169, 0.8023], ["Dy", 0.9396, 0.1091, 0.7785], ["B", 0.4758, 0.5652, 0.7037], ["B", 0.0047, 0.7571, 0.6482], ["B", 0.7508, 0.5066, 0.9491], ["B", 0.3473, 0.9103, 0.7056], ["O", 0.7283, 0.6894, 0.7377], ["B", 0.716, 0.2364, 0.6482], ["O", 0.9925, 0.7708, 0.6774], ["B", 0.9342, 0.6521, 0.7024], ["O", 0.2897, 0.2784, 0.7212], ["O", 0.3427, 0.6581, 0.9643], ["O", 0.0409, 0.823, 0.8535], ["Dy", 0.4251, 0.7429, 0.8709], ["O", 0.3254, 0.7818, 0.7817], ["Dy", 0.126, 0.0738, 0.8459], ["O", 0.6182, 0.184, 0.8306], ["O", 0.7171, 0.6224, 0.8774], ["B", 0.011, 0.1857, 0.7021], ["O", 0.0626, 0.9817, 0.891], ["B", 0.4204, 0.3159, 0.7034], ["O", 0.1679, 0.5567, 0.9264], ["O", 0.973, 0.3235, 0.9228], ["O", 0.3401, 0.8623, 0.8308], ["B", 0.5519, 0.1664, 0.692], ["O", 0.6694, 0.2147, 0.7422], ["O", 0.9105, 0.109, 0.7236], ["B", 0.6873, 0.1067, 0.754], ["O", 0.6619, 0.9938, 0.7346], ["O", 0.977, 0.0052, 0.9661], ["B", 0.8001, 0.6195, 0.8994], ["O", 0.4619, 0.0145, 0.9641], ["O", 0.5307, 0.4813, 0.7155], ["O", 0.4617, 0.0364, 0.7921], ["O", 0.4758, 0.0162, 0.6922], ["O", 0.0155, 0.5075, 0.6361], ["O", 0.7771, 0.5766, 0.6979], ["B", 0.3483, 0.9696, 0.8502], ["B", 0.7202, 0.3046, 0.8448], ["O", 0.891, 0.0667, 0.9252], ["B", 0.0459, 0.4485, 0.9386], ["O", 0.0209, 0.1234, 0.6774], ["O", 0.4058, 0.7386, 0.9157], ["O", 0.1766, 0.3144, 0.9634], ["B", 0.0697, 0.4467, 0.7903], ["B", 0.3773, 0.8926, 0.7998], ["O", 0.5309, 0.1704, 0.8987], ["O", 0.7425, 0.5071, 0.9196], ["O", 0.1063, 0.4911, 0.8216], ["O", 0.6788, 0.3745, 0.9635], ["B", 0.2439, 0.3718, 0.7145], ["Dy", 0.1461, 0.1388, 0.931], ["O", 0.8191, 0.6366, 0.9641], ["O", 0.8002, 0.4387, 0.8313], ["B", 0.6566, 0.321, 0.7572], ["O", 0.102, 0.3318, 0.7072], ["B", 0.3066, 0.655, 0.9352], ["O", 0.8331, 0.1354, 0.9668], ["B", 0.4083, 0.0407, 0.9013], ["B", 0.1569, 0.4382, 0.8417], ["O", 0.095, 0.8241, 0.7832], ["B", 0.7305, 0.5201, 0.8234], ["B", 0.014, 0.8416, 0.8822], ["O", 0.2782, 0.9344, 0.7264], ["O", 0.805, 0.1887, 0.6353], ["Dy", 0.1621, 0.723, 0.7459], ["O", 0.0792, 0.334, 0.7811], ["O", 0.1988, 0.8662, 0.9649], ["O", 0.2326, 0.2969, 0.8943], ["O", 0.7371, 0.9432, 0.6893], ["O", 0.6082, 0.2917, 0.7858], ["O", 0.5467, 0.6733, 0.6856], ["O", 0.8142, 0.6402, 0.8086], ["B", 0.687, 0.543, 0.7245], ["O", 0.5988, 0.4785, 0.8362], ["O", 0.8684, 0.694, 0.6336], ["B", 0.3252, 0.9991, 0.9541], ["O", 0.3232, 0.0757, 0.8441], ["O", 0.9281, 0.8896, 0.7622], ["O", 0.4975, 0.4705, 0.6332], ["O", 0.3305, 0.5192, 0.71], ["O", 0.6432, 0.9159, 0.8548], ["O", 0.2095, 0.5014, 0.869], ["B", 0.7625, 0.0091, 0.7149], ["B", 0.8453, 0.0113, 0.9551], ["O", 0.129, 0.2849, 0.6358], ["O", 0.3093, 0.1298, 0.9652], ["Dy", 0.1576, 0.5568, 0.6732], ["O", 0.3506, 0.2052, 0.633], ["O", 0.6837, 0.218, 0.6774], ["O", 0.8867, 0.0519, 0.8303], ["O", 0.6703, 0.3175, 0.6328], ["O", 0.9893, 0.473, 0.9639], ["O", 0.6961, 0.4503, 0.7453], ["Dy", 0.0203, 0.6641, 0.8181], ["B", 0.8703, 0.7684, 0.7436], ["O", 0.0871, 0.0351, 0.7983], ["B", 0.0443, 0.916, 0.7815], ["B", 0.6721, 0.2056, 0.8951], ["B", 0.8615, 0.1826, 0.9234], ["O", 0.0088, 0.0203, 0.6334], ["O", 0.7423, 0.1111, 0.7805], ["Dy", 0.7712, 0.7683, 0.6714], ["Dy", 0.5134, 0.857, 0.6649], ["B", 0.5953, 0.5596, 0.8595], ["O", 0.3847, 0.3427, 0.675], ["B", 0.4152, 0.338, 0.6469], ["O", 0.3102, 0.0073, 0.9228], ["O", 0.9676, 0.7407, 0.7299], ["O", 0.0171, 0.5831, 0.7032], ["O", 0.1703, 0.3152, 0.8439], ["O", 0.4931, 0.2395, 0.7043]]}, "definitions": "The barrier for holes is the channel's valence edge less the insulator's, and that for electrons is the insulator's conduction edge less the channel's. By our own rule, the glass's valence edge passes over one filled level for every 20 anions, which in oxides usually puts it 0.2 to 0.7 eV under the highest, and with nitrogen can put it further. Its conduction edge passes over up to as many empty levels that are spread over fewer than ten atoms.", "run_times": ["r²SCAN and HSE06 on the channel's crystal in our DFT code (8 atoms): 8 s on 16 vCPUs (Intel Xeon).", "melt, quench and vibrations of the glass with PET-MAD, 6 runs (125 atoms): 2,394 to 2,657 s each on 4 vCPUs (AMD EPYC).", "r²SCAN relaxation of the glass in our DFT code, 6 runs (125 atoms): 428 to 557 s each on 16 vCPUs (AMD EPYC, Intel Xeon).", "levels of the glass in our DFT code, once with HSE06 and twice with dielectric-dependent PBE0, 6 runs (125 atoms): 253 to 632 s each on 16 vCPUs (AMD EPYC, Intel Xeon).", "melt and quench of the insulator on the channel with PET-MAD, 10 runs (295 atoms): 1,075 to 2,042 s each on 16 vCPUs (AMD EPYC, Intel Xeon).", "r²SCAN relaxation of the stack in our DFT code, 10 runs (391 atoms): 254 to 559 s each on 16 vCPUs (AMD EPYC, Intel Xeon)."]}